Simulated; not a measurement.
{"formula": "Ca2NiCuGa", "space_group": "Imm2", "property": "Bader charges", "method": {"name": "r²SCAN, with Bader's analysis of the density", "program": "our DFT code", "known_error": "In our tests on over 100 crystals, our DFT code's and VASP's mean charges of an element differed by 0.01 e in the median, and by about 0.3 e at most, in perchlorates, where our DFT code's match a calculation with all the electrons."}, "notes": ["A Bader charge is not an oxidation state: in a salt it's usually smaller, and in an alloy it also counts how the atoms share the space.", "Our own script averages the atoms' charges, and gives any maximum of the density on a bond between two like atoms of a non-metal or metalloid to those atoms.", "Electrons between the atoms, as in an electride, count as an atom's unless the density has a maximum there."], "structure": {"cell": {"a": 4.185, "b": 9.048, "c": 5.253}, "sites": [["Ca", "4d", 0, 0.3076, 0], ["Ni", "2a", 0, 0, 0.2442], ["Cu", "2a", 0, 0, 0.7485], ["Ga", "2b", 0, 0.5, 0.5121]], "relaxed_in": "r²SCAN", "starting_structure": "a calculated one from the Open Quantum Materials Database"}, "values": {"mean_charges_e": {"Ca": 1.3, "Ni": -0.99, "Cu": -0.85, "Ga": -0.77}, "mean_basin_volumes_Å3": {"Ca": 14.8, "Ni": 22.4, "Cu": 22.0, "Ga": 25.4}}, "ground_state": {"method": "r²SCAN", "program": "our DFT code", "energy_above_hull_meV_per_atom": 17, "magnetic_order": "none"}, "run_times": {"this_property": ["Our DFT code, r²SCAN single point with Bader charges (5 atoms, 864 k-points): 48 s on 4 vCPUs (AMD EPYC)."]}}